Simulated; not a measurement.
{"formula": "Ba2InGaO5", "space_group": "Imma", "property": "point defect", "of": {"defect": "Sn on In's site"}, "method": {"name": "DD-RSH-CAM supercell at one k-point, with the atoms held where r²SCAN left them after a search in PBEsol, and corrected for its size", "program": "VASP 6.6.1, with our DFT code for the band gap and the permittivities, and pydefect 0.10.1 for the correction", "known_error": "Seventeen donors' levels were 0.19 eV from measured ones on average, but the six deeper than 0.1 eV were 0.4 off and the worst 1.7."}, "notes": ["Charges from +1 to −1 were calculated, in a supercell of 90 atoms whose images lie 12.2 Å apart. There, at one mean-value k-point, away from Γ, VASP relaxed eleven defect structures with PBEsol, and then, with r²SCAN, the best at each charge that the defect held. A relaxation stops, often at its first step in the second functional, once it is predicted to gain under 4 meV more in the first or 8 meV in the second, and that gain is counted. One that runs out of steps may have up to 50 meV left. The size correction (after Kumagai and Oba) uses a static permittivity of 14.2 to 20.0 by axis.", "Only the nearest neighbours are listed, so longer bonds may be left out.", "The remaining notes are on the crystal's structure and ground state.", "The gap of an oxide of Zn, Cd, In or tetravalent Sn in r²SCAN is often half the real one."], "caution": "Some of these results are doubtful; see the notes after them.", "values": {"host_band_gap_eV": 4.13, "stable_charges": [1, 0], "transition_levels": [{"charges": "+1/0", "above_valence_band_eV": 4.11, "below_conduction_band_eV": 0.01, "kind": "shallow donor"}]}, "structure": {"cell": {"a": 5.939, "b": 15.535, "c": 6.136}, "sites": [["Ba", "8h", 0, 0.1191, 0.5057], ["In", "4a", 0, 0, 0], ["Ga", "4e", 0, 0.25, 0.0651], ["O", "4c", 0.25, 0.25, 0.25], ["O", "8g", 0.25, 0.0113, 0.25], ["O", "8h", 0, 0.1459, 0.9296]], "relaxed_in": "r²SCAN", "starting_structure": "a calculated one from the Materials Project"}, "ground_state": {"method": "r²SCAN", "program": "our DFT code", "energy_above_hull_meV_per_atom": 0, "magnetic_order": "none"}, "notes_on_the_results": {"notes": ["VASP then ran DD-RSH-CAM on three of the defect's structures and on the perfect cell, with the atoms held. Those are the states that were stable in r²SCAN or might become so, and the hybrid hasn't tested any other charge. The valence-band top is the perfect cell's highest level, moved by r²SCAN's step from its k-point to the true top, and the gap of 4.1 eV is DD-RSH-CAM's by our DFT code. DD-RSH-CAM's share of exact exchange falls from 100% at short range to 25% at long range, which is the inverse of the crystal's electronic permittivity, and is half way between at 0.3 Å.", "As the Fermi level rises through the gap, the defect's charge goes from +1 to 0. (+1/0) is shallow: no deeper state of its electron was found, and a hydrogen-like model with a calculated band mass of 0.29 free-electron masses binds it by roughly 0.015 eV. No negative state was found to be stable in the gap (though the crossing (+1/−1) lies only 0.03 eV inside the conduction band).", "Counting from the valence-band top, the study from r²SCAN's energies, in HSE06's gap of 2.9 eV, has (+1/0) shallow, about 0.015 eV from the conduction-band bottom by a hydrogen-like model.", "At a charge of +1, it has 6 O at 2.06 to 2.19 Å, where In had 6 O at 2.14 to 2.31 Å.", "In DD-RSH-CAM some of the charge is in a band at a charge of 0, so that state is left out.", "At a charge of −1 the extra electrons spread widely from each of the search's usual starting structures that settled in PBEsol, whose conduction band lies too low. So four distorted starting structures were relaxed again at a k-point where that band lies 0.89 eV higher. The lowest structure that kept those electrons localised was relaxed in r²SCAN at the usual k-point, and kept them there too.", "These further numbers aren't settled. A state at a charge of 0 isn't counted, since some of the charge is in a band. If it is counted, then by DD-RSH-CAM's own states, at +1, 0 and −1, (+1/0) lies 0.06 eV below the conduction-band bottom. The energy of so spread an electron depends on the cell. At its one k-point, the perfect crystal's lowest empty level lies 0.61 eV above the conduction-band bottom, and the electron gains up to 0.40 eV by exchange with itself.", "A shallow level's depth isn't the hybrid's own, since the model takes its mass and permittivity from the study in r²SCAN. In our tests on nine oxides of Zn, Cd or main-group metals, DD-RSH-CAM's gap was always wider than the measured one, by 0.7 eV on average. So this gap may be too wide, and levels may lie nearer one edge or both than is given.", "The remaining notes are on the crystal's structure and ground state.", "The crystal's relaxation began in space group Ima2 with 18 atoms in the primitive cell, and ended within 0.03 Å of the higher symmetry of space group Imma."]}, "run_times": {"this_property": ["Our DFT code, r²SCAN DFPT permittivity and Born charges with their ground state (18 atoms, 64 k-points, further k-points of its own for the field's response): 46 s on 16 vCPUs (Intel Xeon).", "Our DFT code, RPA@r²SCAN dielectric matrix at one q-point with its ground state (18 atoms, 4 k-points, 1,181 empty bands, 150 eV screening cutoff): 39 s on 16 vCPUs (AMD EPYC).", "Our DFT code, DD-RSH-CAM single point (18 atoms, 32 k-points): 95 s on 16 vCPUs (AMD EPYC).", "Our DFT code, r²SCAN single point, 2 runs (18 atoms): 20 s (32 k-points) and 43 s (144 k-points) on 4 vCPUs (AMD EPYC).", "Our DFT code, HSE06 single point (18 atoms, 32 k-points): 62 s on 16 vCPUs (AMD EPYC).", "Our DFT code, r²SCAN single point with band energies (18 atoms, 64 k-points, bands at 4 k-points): 27 s on 4 vCPUs (AMD EPYC).", "Our DFT code, r²SCAN DFPT Γ-point phonons, permittivity and Born charges with their ground state (18 atoms, 64 k-points, further k-points of its own for the field's response): 2.1 min on 16 vCPUs (Intel Xeon).", "pydefect, finite-size charge corrections, 15 runs: 2 to 3 s each on 4 vCPUs (AMD EPYC), summing to 41 s.", "Its runs, timed or not, include those on the perfect crystal, and the semilocal search for the defect's structures."]}}